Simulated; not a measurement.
{"material": "amorphous SiO₂/largely crystalline HfO₂ with an oxide layer of 75% Ti and 25% Ho", "family": "dipole layers between amorphous silica and largely crystalline hafnia", "design": {"dopant": "Ho", "codopant": "Ti", "share": 75}, "added_cations_1e14_per_cm2": {"Ho": 1.81, "Ti": 5.44}, "method": "Learned potentials made this structure. NEP89 quenched the two films, and PET-MAD relaxed them, and then, with every mass set to 25 u, melted the middle of the stack at 5000 K, held it at 3200 K for 4.5 ps, cooled it to 1400 K in 9 ps and then to 100 K, and relaxed it. r²SCAN in our DFT code at 500 eV (PAW, Γ point, dipole correction) then relaxed it for up to 12 steps, towards 0.12 eV/Å. Atoms tagged 0 stayed where the potentials put them, and those tagged 2 moved as one body. The undoped stacks' and crystalline oxides' values were calculated beforehand in our DFT code, with the same PAW files. A threshold shift is the vacuum step of a blank, which is the same stack with a layer of HfO₂, less this stack's. The learned potential is poor for open 4f shells, so it melted Y in place of Ho, and only the DFT relaxation tells the two apart. There Ho is trivalent, with its 4f electrons held in the core, so their levels are left out of the gap.", "check_against_measurements": "This method missed its check: for six elements, differences between mean shifts were 0.32 V off, where 0.25 was allowed and predicting no change gives 0.44. That supports a large change's direction, and not its size. The other quantities are unchecked. No measured shift was compared for Ho. Measured with Ti alone, in other stacks: about +0.25 V for 1 nm of its oxide (Maeng et al., Applied Physics Letters 96, 082905, 2010).", "limits": "There is no silicon channel, gate metal or fixed charge, and the layer was put at the interface by hand. The potentials have no explicit long-range electrostatics. PET-MAD's energies favour large dipoles more than r²SCAN's do, so it probably exaggerates differences between layers. The slab's free faces can set its gap. The melt's height is fixed by an assumed volume for each oxide, which the added thickness mostly repeats.", "note": "This is one small glass. Its step scatters from glass to glass by 0.6 to 1.2 V, depending on the layer, so only the mean of many is a prediction. A state's shares are as our DFT code divides it among the atoms, and another division would give other shares.", "caution": "Some of these results are doubtful; see the notes after them.", "zero_of_the_shifts": "The blank only adds HfO₂ to HfO₂, which should shift nothing, yet its vacuum step lies 0.26 ± 0.05 V from that of the stack with no layer, for an unknown cause. So the zero of these shifts is unsure by about that much, and those from the blank were mostly more negative than the measured ones. This layer's mean shift is negative from the blank and positive from the stack with no layer, so the calculation doesn't show which way it moves a threshold.", "threshold_shift_of_all_cells_V": {"mean": -0.212, "standard_error": 0.063, "cells": 127, "mean_from_the_stack_with_no_layer": 0.057}, "r2SCAN": {"vacuum_step_hafnia_less_silica_eV": -1.838, "slab_gap_eV": 3.583, "highest_filled_state_shares": {"O": 0.94, "Si": 0.0, "Hf": 0.02, "Ti": 0.04, "Ho": 0.0}, "lowest_empty_state_shares": {"O": 0.21, "Si": 0.01, "Hf": 0.02, "Ti": 0.76, "Ho": 0.01}, "threshold_shift_V": 0.811, "largest_force_left_eV_per_angstrom": 0.656, "dopants": {"Ho": {"effective_coordination_number": 6.18, "oxygen_bond_angstrom": 2.245, "share_of_its_oxygens_on_Si": 0.31, "share_of_its_oxygens_on_Hf": 0.85}, "Ti": {"effective_coordination_number": 4.03, "oxygen_bond_angstrom": 1.843, "share_of_its_oxygens_on_Si": 0.38, "share_of_its_oxygens_on_Hf": 0.48}}, "Si_O_Si_bridges": 42, "oxygens_on_one_Si": 12, "O_O_bonds": 0}, "structure_from_the_learned_potentials": {"cell_angstrom": [10.5, 10.5, 29.0], "elements": "O Si O Si O O O O O O Si O Si O O O O Si O Si O O O Si O O Si O O O O Si Si Si O O Si O Si O O O O O O O Si Si Si O Si O Si Si O Si O O O O Si O Si Si O O O O O O Si O O Hf O O O O O O O Hf O O Hf O O Hf Hf Hf Hf O O O O O Hf O O O O O Hf O Hf Hf Hf O Hf O Hf Hf O O O Hf O Hf Hf O O O O Hf O O O O O O Hf O O Hf O O Hf O O Hf Hf O O O Ti O O O Ti Ti O O O Ti O Ti O O Ho Ho O O Ti O O O O", "tags": "10001100010110110101101110011001111100011100111000100111100001000000010011211212221112221112221121211221212112211211211221221222211222112112221111111111111111111111111", "positions_angstrom": [[1.102, 3.162, 10.276], [8.499, 0.38, 6.517], [6.005, 5.307, 8.109], [9.253, 5.872, 7.052], [5.567, 2.442, 11.744], [7.022, 3.594, 9.904], [2.183, 1.842, 8.298], [8.112, 10.235, 7.96], [0.698, 2.908, 6.377], [6.302, 9.075, 9.57], [9.8, 2.844, 7.224], [10.256, 6.43, 10.779], [0.979, 1.835, 9.375], [5.594, 0.103, 7.49], [2.944, 3.064, 12.062], [8.251, 2.152, 11.757], [1.512, 9.627, 7.966], [6.692, 8.264, 10.912], [10.091, 1.973, 8.561], [9.28, 7.336, 9.859], [4.444, 4.014, 9.978], [7.318, 10.379, 5.505], [6.744, 1.033, 9.811], [4.407, 3.578, 11.568], [7.194, 9.081, 12.231], [7.854, 5.862, 6.219], [1.434, 7.113, 6.202], [9.593, 10.483, 12.043], [2.842, 8.455, 9.966], [1.994, 0.681, 5.937], [9.397, 4.352, 7.59], [0.096, 9.808, 10.986], [9.438, 1.473, 12.629], [1.347, 3.322, 11.862], [3.98, 6.079, 15.771], [5.405, 7.374, 11.343], [5.011, 2.874, 6.302], [5.503, 6.865, 6.002], [4.252, 7.87, 6.009], [7.828, 7.204, 10.531], [4.162, 9.295, 15.851], [0.932, 0.501, 10.27], [9.069, 6.907, 8.315], [4.816, 9.271, 5.294], [9.808, 8.874, 9.926], [2.953, 7.061, 12.308], [10.078, 5.747, 12.252], [2.5, 8.381, 8.358], [2.096, 2.129, 6.693], [8.59, 2.023, 6.494], [2.65, 8.524, 11.625], [5.71, 4.23, 5.721], [5.738, 3.947, 8.985], [2.587, 6.185, 16.597], [0.884, 4.77, 12.373], [6.933, 2.26, 10.843], [1.478, 5.008, 16.434], [1.685, 7.072, 7.822], [0.053, 6.23, 6.084], [9.991, 10.393, 6.211], [1.025, 9.971, 6.436], [8.618, 4.98, 12.348], [6.66, 10.376, 8.672], [6.28, 5.552, 6.508], [3.852, 8.416, 7.476], [5.303, 1.534, 5.42], [3.381, 3.003, 6.268], [5.571, 2.79, 7.846], [1.128, 8.597, 5.608], [0.383, 2.239, 12.601], [5.718, 0.02, 5.867], [2.946, 6.941, 5.517], [0.857, 5.127, 19.926], [8.013, 9.086, 17.537], [6.303, 9.169, 21.887], [8.055, 6.531, 15.532], [6.314, 5.374, 17.776], [6.301, 3.922, 21.888], [9.525, 4.28, 14.891], [8.054, 3.596, 23.699], [8.053, 8.847, 23.7], [4.551, 5.036, 22.182], [9.764, 7.836, 17.533], [1.099, 10.388, 19.863], [9.912, 1.103, 19.6], [9.802, 9.17, 21.883], [1.06, 1.154, 23.646], [8.052, 10.285, 22.173], [0.816, 3.843, 18.311], [2.894, 1.381, 19.559], [7.975, 4.036, 18.121], [9.805, 1.195, 21.692], [4.554, 1.154, 23.646], [2.799, 3.923, 21.889], [9.439, 2.903, 18.867], [9.59, 10.322, 18.052], [4.553, 10.284, 22.174], [3.647, 0.733, 17.721], [1.05, 3.594, 23.707], [0.529, 2.435, 16.575], [8.025, 7.843, 19.372], [6.302, 6.446, 21.697], [2.802, 7.7, 23.278], [8.013, 5.262, 19.962], [2.801, 2.447, 23.274], [6.021, 6.39, 15.879], [9.802, 2.449, 23.274], [6.46, 10.386, 18.065], [0.881, 9.055, 17.985], [1.048, 8.847, 23.701], [1.052, 5.034, 22.181], [9.765, 6.568, 19.463], [4.43, 2.52, 19.978], [2.804, 1.2, 21.686], [8.031, 0.428, 20.131], [2.989, 7.105, 19.716], [4.548, 3.594, 23.702], [6.359, 6.692, 19.492], [4.638, 9.378, 17.854], [9.805, 3.919, 21.887], [8.045, 1.157, 23.644], [0.937, 7.674, 19.613], [1.058, 6.406, 23.65], [1.051, 10.286, 22.173], [4.836, 7.962, 19.579], [2.807, 6.45, 21.694], [2.8, 9.174, 21.892], [9.802, 6.446, 21.697], [8.054, 6.406, 23.652], [6.471, 4.845, 14.622], [6.164, 1.172, 19.635], [6.3, 1.196, 21.688], [4.553, 8.844, 23.7], [6.303, 7.698, 23.278], [3.088, 5.904, 18.142], [1.128, 2.377, 19.716], [9.802, 7.702, 23.276], [6.497, 2.867, 18.683], [4.622, 5.446, 20.091], [6.3, 2.449, 23.272], [8.054, 5.036, 22.179], [4.552, 6.403, 23.656], [9.697, 5.254, 17.829], [4.524, 10.472, 20.019], [9.495, 2.572, 15.534], [7.864, 9.293, 15.538], [9.049, 1.409, 14.193], [5.727, 0.079, 14.067], [8.149, 5.24, 14.112], [3.965, 10.235, 14.329], [2.838, 8.734, 18.468], [3.1, 1.269, 14.884], [4.751, 4.883, 12.467], [4.643, 6.636, 12.757], [1.099, 8.89, 11.84], [6.84, 9.191, 14.036], [1.666, 7.528, 16.454], [9.954, 6.628, 13.614], [10.293, 6.408, 15.818], [4.546, 4.027, 18.465], [1.405, 10.439, 16.637], [2.69, 2.965, 17.87], [2.288, 1.447, 16.49], [6.182, 7.894, 17.364], [8.082, 2.83, 16.526], [5.759, 7.59, 14.12], [3.489, 9.53, 12.619]]}, "structure_after_r2SCAN": {"cell_angstrom": [10.5, 10.5, 29.0], "elements": "O Si O Si O O O O O O Si O Si O O O O Si O Si O O O Si O O Si O O O O Si Si Si O O Si O Si O O O O O O O Si Si Si O Si O Si Si O Si O O O O Si O Si Si O O O O O O Si O O Hf O O O O O O O Hf O O Hf O O Hf Hf Hf Hf O O O O O Hf O O O O O Hf O Hf Hf Hf O Hf O Hf Hf O O O Hf O Hf Hf O O O O Hf O O O O O O Hf O O Hf O O Hf O O Hf Hf O O O Ti O O O Ti Ti O O O Ti O Ti O O Ho Ho O O Ti O O O O", "tags": "10001100010110110101101110011001111100011100111000100111100001000000010011211212221112221112221121211221212112211211211221221222211222112112221111111111111111111111111", "positions_angstrom": [[1.01, 3.192, 10.254], [8.499, 0.38, 6.517], [6.005, 5.307, 8.109], [9.253, 5.872, 7.052], [5.559, 2.482, 11.757], [7.013, 3.585, 9.9], [2.183, 1.842, 8.298], [8.112, 10.235, 7.96], [0.698, 2.908, 6.377], [6.334, 9.003, 9.495], [9.8, 2.844, 7.224], [10.456, 6.448, 10.593], [0.981, 1.854, 9.36], [5.594, 0.103, 7.49], [2.885, 2.82, 11.935], [8.232, 2.113, 11.68], [1.512, 9.627, 7.966], [6.74, 8.255, 10.874], [10.091, 1.973, 8.561], [9.392, 7.388, 9.807], [4.414, 3.956, 9.928], [7.318, 10.379, 5.505], [6.665, 1.011, 9.819], [4.304, 3.499, 11.499], [7.168, 9.285, 12.05], [7.854, 5.862, 6.219], [1.434, 7.113, 6.202], [9.638, 10.457, 11.957], [2.888, 8.459, 9.943], [1.994, 0.681, 5.937], [9.397, 4.352, 7.59], [0.198, 9.816, 10.943], [9.406, 1.428, 12.535], [1.334, 3.279, 11.826], [4.04, 6.269, 15.148], [5.585, 7.243, 11.411], [5.011, 2.874, 6.302], [5.503, 6.865, 6.002], [4.252, 7.87, 6.009], [8.011, 7.299, 10.618], [4.126, 9.417, 15.587], [1.015, 0.544, 10.281], [9.069, 6.907, 8.315], [4.816, 9.271, 5.294], [9.965, 8.901, 9.837], [3.076, 7.215, 12.372], [10.214, 5.705, 12.0], [2.5, 8.381, 8.358], [2.096, 2.129, 6.693], [8.59, 2.023, 6.494], [2.753, 8.598, 11.591], [5.71, 4.23, 5.721], [5.738, 3.947, 8.985], [2.662, 6.31, 16.043], [1.025, 4.791, 12.316], [6.888, 2.248, 10.822], [1.551, 5.116, 15.938], [1.685, 7.072, 7.822], [0.053, 6.23, 6.084], [9.991, 10.393, 6.211], [1.025, 9.971, 6.436], [8.812, 4.855, 11.986], [6.66, 10.376, 8.672], [6.28, 5.552, 6.508], [3.852, 8.416, 7.476], [5.303, 1.534, 5.42], [3.381, 3.003, 6.268], [5.571, 2.79, 7.846], [1.128, 8.597, 5.608], [0.303, 2.282, 12.611], [5.718, 0.02, 5.867], [2.946, 6.941, 5.517], [1.048, 5.311, 19.461], [8.037, 9.285, 17.322], [6.321, 9.26, 21.443], [8.091, 6.37, 15.37], [6.281, 5.49, 17.358], [6.319, 4.013, 21.444], [9.489, 4.318, 14.504], [8.072, 3.687, 23.255], [8.071, 8.938, 23.256], [4.569, 5.127, 21.738], [9.774, 7.936, 17.179], [1.134, 10.538, 19.418], [9.935, 1.244, 19.17], [9.82, 9.261, 21.439], [1.078, 1.245, 23.202], [8.07, 10.376, 21.729], [0.843, 3.955, 17.888], [2.876, 1.528, 19.154], [7.985, 4.212, 17.705], [9.823, 1.286, 21.248], [4.572, 1.245, 23.202], [2.817, 4.014, 21.445], [9.429, 3.034, 18.445], [9.659, 10.469, 17.624], [4.571, 10.375, 21.73], [3.557, 0.82, 17.357], [1.068, 3.685, 23.263], [0.496, 2.548, 16.236], [8.028, 7.953, 19.028], [6.32, 6.537, 21.253], [2.82, 7.791, 22.834], [8.029, 5.385, 19.53], [2.819, 2.538, 22.83], [6.13, 6.668, 15.555], [9.82, 2.54, 22.83], [6.421, 10.57, 17.62], [0.908, 9.168, 17.515], [1.066, 8.938, 23.257], [1.07, 5.125, 21.737], [9.765, 6.725, 19.04], [4.456, 2.624, 19.549], [2.822, 1.291, 21.242], [8.052, 0.474, 19.654], [2.904, 7.102, 19.238], [4.566, 3.685, 23.258], [6.306, 6.809, 19.088], [4.611, 9.491, 17.567], [9.823, 4.01, 21.444], [8.063, 1.248, 23.2], [0.913, 7.83, 19.223], [1.076, 6.497, 23.206], [1.069, 10.377, 21.729], [4.755, 8.021, 19.262], [2.825, 6.541, 21.25], [2.818, 9.265, 21.448], [9.82, 6.537, 21.253], [8.072, 6.497, 23.208], [6.344, 5.456, 13.799], [6.18, 1.317, 19.204], [6.318, 1.287, 21.244], [4.571, 8.934, 23.256], [6.321, 7.789, 22.834], [3.258, 6.05, 17.562], [1.119, 2.539, 19.329], [9.82, 7.793, 22.832], [6.544, 3.036, 18.328], [4.614, 5.499, 19.645], [6.318, 2.54, 22.828], [8.072, 5.127, 21.735], [4.57, 6.494, 23.212], [9.772, 5.367, 17.438], [4.545, 10.582, 19.574], [9.446, 2.65, 15.211], [7.974, 9.26, 15.342], [8.935, 1.311, 14.069], [5.807, 0.358, 13.99], [8.189, 5.363, 13.64], [4.061, 10.401, 14.094], [2.811, 8.779, 18.06], [3.16, 1.461, 14.556], [4.338, 4.851, 12.374], [4.7, 6.546, 12.827], [1.188, 8.927, 11.837], [6.924, 9.468, 13.851], [1.677, 7.624, 15.99], [9.799, 6.644, 13.295], [10.305, 6.473, 15.491], [4.578, 4.112, 18.03], [1.389, 10.529, 16.133], [2.702, 3.093, 17.478], [2.265, 1.55, 16.096], [6.179, 8.028, 17.126], [7.992, 3.004, 16.122], [5.818, 8.004, 14.025], [3.609, 9.722, 12.396]]}, "notes_on_the_results": {"known_limit": "Where our DFT code holds a lanthanide's 4f shell in the core, it uses pslibrary's PAW files with an added f projector. That projector was set by agreement with VASP, so a repeat in VASP isn't wholly independent. "}, "run_times": ["melt and quench of 2 cells with the learned potential PET-MAD, 64 runs (167 atoms): 1,998 to 6,622 s each on 4 vCPUs (AMD EPYC, Intel Xeon).", "r²SCAN relaxation in our DFT code, 128 runs (167 atoms): 124 to 1,223 s each on 16 vCPUs (AMD EPYC, Intel Xeon).", "HSE06 single point in our DFT code, 4 runs (167 atoms): 518 to 1,206 s each on 16 vCPUs (AMD EPYC, Intel Xeon)."]}